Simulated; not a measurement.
{"formula": "Cs3RbCd2H8", "space_group": "P-3m1", "property": "spin–orbit splittings at the band edges", "method": {"name": "r²SCAN with spin–orbit coupling", "program": "dft", "known_error": "In our tests on 11 semiconductors with no atom heavier than tellurium, r²SCAN's split-off energies were typically 5% under the measured ones (in Carrier and Wei, arXiv:cond-mat/0403409), while its gaps are usually too narrow, and its spin splittings have had only one test against measurement (Sakano et al., arXiv:1205.3005)."}, "notes": ["The bands, and so the gap, were made self-consistent with spin–orbit coupling, with no atom moved.", "The crystal has an inversion, which with time reversal keeps every level twofold, so no band's spins are split.", "The remaining notes are on the crystal's structure and ground state.", "The gap in r²SCAN is typically 20 to 30% too narrow, by our tests."], "structure": {"cell": {"a": 6.624, "c": 8.69}, "sites": [["Cs", "1a", 0, 0, 0], ["Cs", "2d", "1/3", "2/3", 0.3201], ["Rb", "1b", 0, 0, 0.5], ["Cd", "2d", "1/3", "2/3", 0.7792], ["H", "2d", "1/3", "2/3", 0.9847], ["H", "6i", 0.1847, 0.8153, 0.6982]], "relaxed_in": "r²SCAN", "starting_structure": "a calculated one from the Alexandria database"}, "values": {"r²SCAN_gap_without_the_coupling_eV": 3.98, "r²SCAN_gap_with_the_coupling_eV": 3.98, "valence_top_at": "Γ", "conduction_bottom_at": "M", "valence_spin_splitting_meV": 0, "valence_spin_splitting_coefficient_α_eV_Å": 0, "conduction_spin_splitting_meV": 0, "conduction_spin_splitting_coefficient_α_eV_Å": 0}, "ground_state": {"method": "r²SCAN", "program": "dft", "energy_above_hull_meV_per_atom": 23, "magnetic_order": "none"}, "notes_on_the_results": {"notes": ["Without the coupling, neither edge is a threefold level that lies clear of the other bands, so no split-off energy is given."]}, "run_times": {"this_property": ["r²SCAN+SOC single point with band energies (14 atoms, 36 k-points, with a search for the band edges over many further k-points): 11 s on 16 vCPUs (Intel Xeon)."]}}